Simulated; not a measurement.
{"formula": "VNi2Pd6", "space_group": "C2/m", "property": "magnetic moments under pressure", "method": {"name": "r²SCAN, from cells of slightly less and more volume with the shape and atoms relaxed, at 0 K", "program": "dft", "known_error": "In our tests of r²SCAN on three strongly magnetic metals, the net moment's fall with pressure was within 12% of the measured one in two of them, but three times too small in YFe₂, and in 29 crystals whose d ln m/d ln V was 1 or more, another meta-GGA found no magnetic order in half, and typically differed by a factor of two in the rest."}, "notes": ["The remaining notes are on the crystal's structure and ground state.", "r²SCAN can give a metal moments that are too large, or that the real one lacks, and can choose the wrong order."], "values": {"log_moment_slope_with_log_volume": 3.16, "hydrostatic_bulk_modulus_GPa": 176}, "structure": {"cell": {"a": 8.427, "b": 3.872, "c": 7.988, "beta": 107.15}, "sites": [["V", "2a", 0, 0, 0], ["Ni", "4i", 0.3364, 0, 0.7805], ["Pd", "4i", 0.0013, 0, 0.6795], ["Pd", "4i", 0.3318, 0, 0.4439], ["Pd", "4i", 0.3356, 0, 0.1041]], "relaxed_in": "r²SCAN", "starting_structure": "a calculated one from the Alexandria database"}, "ground_state": {"method": "r²SCAN", "program": "dft", "energy_above_hull_meV_per_atom": 55, "magnetic_order": "ferrimagnetic"}, "notes_on_the_results": {"notes": ["With 2% less and more volume (steps of 0.02 in ln V), and the shape and atoms relaxed, in the same magnetic order, the pressure changes by +3.74 and −3.32 GPa, which is a bulk modulus of 176 GPa. Each 1% of volume changes a by 0.32%, b by 0.37% and c by 0.30%, and the angles too.", "The integral of the spin density's size, which is 0.47 μB per atom, changes by −6.48% when squeezed and by +6.16% when stretched, so d ln m/d ln V is 3.16. The net moment changes by −0.018 and +0.024 μB per formula unit."]}, "run_times": {"this_property": ["r²SCAN relaxation in a fixed cell, 9 runs (9 atoms, 768 k-points, spin-polarised): from 57 s (3 steps) to 1.8 min (4 steps) on 16 vCPUs (Intel Xeon), summing to 13 min."]}}